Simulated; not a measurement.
{"formula": "Ba3Sr4O7", "space_group": "Immm", "property": "point defect", "of": {"defect": "La on Sr's site", "site": ["Sr", "4i", 0, 0, 0.4282]}, "method": {"name": "r²SCAN supercell at one k-point, searched from several starting structures in PBEsol, corrected for its size, and set against HSE06's band edges", "program": "VASP 6.6.1, with our DFT code for the band edges and the permittivity, and pydefect 0.10.1 for the correction", "known_error": "Twenty donors' levels were 0.15 eV from measured ones on average, but the seven deeper than 0.1 eV were 0.4 off and the worst 1.4; formation energies were 0.5 eV off for Schottky and Frenkel pairs, nearly all in halides, and a like calculation of neutral oxygen vacancies was 0.8 eV off."}, "notes": ["Charges from +1 to −1 were calculated, in a supercell of 84 atoms whose images lie 11.3 Å apart. There, at one mean-value k-point, away from Γ, VASP relaxed eleven defect structures with PBEsol, and then, with r²SCAN, the best at each charge that the defect held. A relaxation stops, often at its first step in the second functional, once it is predicted to gain under 4 meV more in the first or 8 meV in the second, and that gain is counted. One that runs out of steps may have up to 50 meV left. The size correction (after Kumagai and Oba) uses a static permittivity of 28 to 43 by axis. Of two sites it is on the one that is lowest at a charge of +1, by 0.03 eV in PBEsol. Its other charges were started only there, and on another site its levels may differ.", "The remaining notes are on the crystal's structure and ground state.", "The gap in r²SCAN is typically 20 to 30% too narrow, by our tests."], "caution": "Some of these results are doubtful; see the notes after them.", "values": {"host_band_gap_eV": 3.86, "stable_charges": [1, 0], "transition_levels": [{"charges": "+1/0", "above_valence_band_eV": 3.85, "below_conduction_band_eV": 0.0, "kind": "shallow donor"}], "formation_energy_with_fermi_level_at_valence_band_top_eV": {"+1": -3.36, "0": 0.49}, "formation_energy_with_fermi_level_in_mid_gap_eV": -1.43, "growth_for_these_energies": {"favours_the_defect": "most", "chemical_potentials_from_elements_at_0_K_eV": {"La": -1.06, "Sr": -0.49}, "in_equilibrium_with": ["the phases into which the crystal would decompose, in its place", "solid BaO from the Materials Project", "solid SrO from the Materials Project", "solid Ba₂O from our own calculations", "solid BaLa₂O₄ from the Materials Project"]}}, "structure": {"cell": {"a": 3.763, "b": 5.336, "c": 26.466}, "sites": [["Ba", "2a", 0, 0, 0], ["Ba", "4i", 0, 0, 0.1451], ["Sr", "4i", 0, 0, 0.2852], ["Sr", "4i", 0, 0, 0.4282], ["O", "2d", 0.5, 0, 0.5], ["O", "4j", 0.5, 0, 0.0735], ["O", "4j", 0.5, 0, 0.2221], ["O", "4j", 0.5, 0, 0.3597]], "relaxed_in": "r²SCAN", "starting_structure": "a calculated one from the Materials Project"}, "ground_state": {"method": "r²SCAN", "program": "our DFT code", "energy_above_hull_meV_per_atom": 36, "magnetic_order": "none"}, "notes_on_the_results": {"notes": ["Aligned by the mean electrostatic potential, HSE06's valence-band top lies 0.75 eV below r²SCAN's, and its conduction-band bottom 0.33 eV above r²SCAN's, whose gap is 2.78 eV with the supercell's settings. Unless it is said below, a deep level stays put while those edges move, so its depth changes by that edge's shift.", "The level (+1/0) is shallow: no deeper state of its electron was found by a search that began in PBEsol, and a hydrogen-like model with a calculated band mass of 0.5 free-electron masses binds it by under 0.01 eV.", "At a charge of +1, it has 6 O at 2.46 to 2.53 Å, where Sr had 6 O at 2.61 to 2.67 Å.", "These energies put the crystal 36 meV per atom above its competing phases of other formulas, so it is taken as level with them, which narrows the chemical potentials' range or fixes them.", "Where La has a partly filled d or f shell, its levels are less sure, since r²SCAN misplaces such a shell. At a charge of −1 the extra electrons spread widely from each of the search's usual starting structures that settled in PBEsol, whose conduction band lies too low. So four distorted starting structures were relaxed again at a k-point where that band lies 0.54 eV higher. None gave a settled structure with those electrons localised in the gap. A DX centre isn't ruled out.", "O₂ is taken as no richer than at 1000 K and 1 bar, and all else is at 0 K. With the Fermi level less than 3.36 eV above the valence-band top its energy is below zero, so it would form until it had pushed the Fermi level back.", "Only the nearest neighbours are listed, so longer bonds may be left out. HSE06 often makes so wide a gap too narrow, by a few tenths of an eV or, in the widest, by over 2 eV, so levels may lie further from one edge or both than is given, and one just inside the true gap may be missed. The edges' error also passes into the formation energies of charged states, and of those with a shallow or localised carrier."]}, "run_times": {"this_property": ["Our DFT code, r²SCAN single point (14 atoms, 48 k-points): 7 s on 4 vCPUs (Intel Xeon 6975P-C).", "Our DFT code, HSE06 single point with band energies (14 atoms, 49 k-points, bands at 3 k-points): 86 s on 16 vCPUs (AMD EPYC).", "Our DFT code, r²SCAN single point with band energies (14 atoms, 120 k-points, bands at 4 k-points): 12 s on 4 vCPUs (Intel Xeon 6975P-C).", "Our DFT code, r²SCAN DFPT Γ-point phonons, permittivity and Born charges with their ground state (14 atoms, 49 k-points, further k-points of its own for the field's response): 91 s on 4 vCPUs (Intel Xeon 6975P-C).", "pydefect, finite-size charge corrections, 10 runs: 2 to 3 s each on 4 vCPUs, summing to 25 s.", "Its runs, timed or not, include those on the perfect crystal, and any on an element, but not those behind its hull of competing phases."]}}